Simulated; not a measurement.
{"formula": "Na10SrSn12", "space_group": "I-43m", "property": "lattice thermal conductivity", "of": {"temperature_K": 300}, "method": {"name": "the phonons' Boltzmann equation with three-phonon, four-phonon and isotope scattering, and wave-like tunnelling between branches, on forces from r²SCAN", "program": "The DFT code, phono3py 4.13 and FourPhonon 1.3, with our own scripts for the force constants", "known_error": "In our test of r²SCAN near 300 K on 7 crystals with such strongly damped phonons, it was typically a factor of 1.4 from the measured value, and mostly too low."}, "notes": ["The conductivity is a mean over directions, for the perfect lattice as it is at 0 K, whether or not that survives to this temperature.", "The force constants were fitted to the forces in 48 randomly displaced supercells, with Born charges found by perturbation theory with r²SCAN.", "The strongest bonds set the cubic forces' share, which says little of a loosely held atom.", "The carriers' medians are weighted by the heat that each mode carries, and that of the free path needn't be the product of the other two. These medians follow whichever modes still carry the heat, so more scattering can raise them.", "Branches are counted from the lowest at each wavevector.", "The phonons' mesh has 343 wavevectors, and a listed mode's share of the heat is that of all its equivalent wavevectors together. The modes nearest Γ also stand for the longer waves that the mesh misses, so their shares, and those of the lowest frequencies, depend on the mesh.", "Tunnelling between branches is in the conductivity, and is left out of the shares of the heat and of the medians.", "Wavevectors q are in the reciprocal axes of the conventional cell.", "The values leave out spin–orbit coupling."], "caution": "Some of these results are doubtful; see the notes after them.", "structure": {"cell": {"a": 11.261}, "sites": [["Na", "8c", 0.1941, 0.1941, 0.1941], ["Na", "12d", 0.25, 0.5, 0], ["Sr", "2a", 0, 0, 0], ["Sn", "24g", 0.0917, 0.0917, 0.7202]], "relaxed_in": "r²SCAN", "starting_structure": "a measured one from the Crystallography Open Database"}, "values": {"conductivity_W_per_m_K": 0.58, "isotopically_pure_conductivity_W_per_m_K": 0.58, "conductivity_in_100_nm_grains_W_per_m_K": 0.45, "frequency_below_which_heat_is_carried_in_100_nm_grains_cm-1": {"50%": 20, "90%": 81}, "percent_of_heat_by_the_lowest_three_branches_in_100_nm_grains": 59, "lattice_thermal_diffusivity_mm2_per_s": 0.44, "isochoric_heat_capacity_MJ_per_m3_K": 1.3, "heat_carriers": {"median_free_path_nm": 27, "median_speed_km_per_s": 1.4, "median_lifetime_ps": 19, "percent_of_heat_capacity_that_carries_half_the_heat": 0.34}, "frequency_below_which_heat_is_carried_cm-1": {"50%": 18, "90%": 57}, "percent_of_heat_by_frequency_cm-1": {"0 to 20": 59, "20 to 40": 28, "40 to 60": 3, "60 to 80": 3, "80 to 100": 2, "100 to 120": 2, "over 120": 3}, "percent_of_heat_by_branch": {"1": 23, "2": 23, "3": 23, "4": 3, "5": 3, "6": 10, "7 to 69": 14}, "modes_that_carry_the_most_heat": [{"branch": 3, "at": "q = (1/7, 1/7, 0)", "equivalent_wavevectors": 12, "frequency_cm-1": 19, "speed_km_per_s": 3.0, "lifetime_ps": 25, "percent_of_heat": 19.1}, {"branch": 2, "at": "q = (1/7, 1/7, 0)", "equivalent_wavevectors": 12, "frequency_cm-1": 12, "speed_km_per_s": 1.8, "lifetime_ps": 43, "percent_of_heat": 12.5}, {"branch": 1, "at": "q = (1/7, 1/7, 0)", "equivalent_wavevectors": 12, "frequency_cm-1": 8, "speed_km_per_s": 1.3, "lifetime_ps": 66, "percent_of_heat": 9.8}, {"branch": 6, "at": "q = (2/7, 1/7, 1/7)", "equivalent_wavevectors": 24, "frequency_cm-1": 31, "speed_km_per_s": 2.3, "lifetime_ps": 9.6, "percent_of_heat": 6.6}, {"branch": 2, "at": "q = (2/7, 1/7, 1/7)", "equivalent_wavevectors": 24, "frequency_cm-1": 17, "speed_km_per_s": 1.5, "lifetime_ps": 18, "percent_of_heat": 5.2}, {"branch": 1, "at": "q = (2/7, 1/7, 1/7)", "equivalent_wavevectors": 24, "frequency_cm-1": 15, "speed_km_per_s": 1.3, "lifetime_ps": 20, "percent_of_heat": 4.3}, {"branch": 3, "at": "q = (2/7, 0, 0)", "equivalent_wavevectors": 6, "frequency_cm-1": 23, "speed_km_per_s": 2.4, "lifetime_ps": 16, "percent_of_heat": 3.4}, {"branch": 1, "at": "q = (3/7, 1/7, 0)", "equivalent_wavevectors": 24, "frequency_cm-1": 20, "speed_km_per_s": 1.2, "lifetime_ps": 13, "percent_of_heat": 2.3}], "heat_capacity_weighted_anharmonic_linewidth_percent_of_frequency": 4.9, "cubic_forces_at_classical_thermal_displacements_percent_of_harmonic": 24, "four_phonon_percent_of_heat_carrying_phonons_scattering": 11, "tunnelling_percent_of_conductivity": 29}, "ground_state": {"method": "r²SCAN", "program": "dft", "energy_above_hull_meV_per_atom": 0, "magnetic_order": "none"}, "notes_on_the_results": {"notes": ["The conductivity would be 10% higher without four-phonon scattering, and unchanged in the relaxation-time approximation.", "Our own correction for the longest sound waves, which phono3py's mesh samples poorly, gives 15% of the conductivity.", "The grains' walls are taken to scatter every phonon. The conductivity in grains includes 0.17 W/(m K) of tunnelling, which was calculated again with the walls' scattering added to the modes' widths.", "Tunnelling isn't calculated again for the mean values without four-phonon scattering and with one isotope of each element, but is held at 0.17 W/(m K).", "By the fitted force constants, the lowest optical mode at Γ is 26 cm⁻¹, with 97% of its kinetic energy on Sn; and the lowest mode of the waves that double the cell, at N, is 22 cm⁻¹, moving the atoms mostly across the wavevector, with 86% of its kinetic energy on Sn. Under 40 cm⁻¹ the fit can be off by tens of cm⁻¹, and can hide a weak instability. A mode can be low because its atoms are heavy, so these shares needn't show which atom is held most loosely.", "At 300 K its phonons are strongly damped. Heat then also shifts their frequencies, which is left out, and can change the value by a third or more.", "A separate calculation of its harmonic spectrum, by frozen waves, found no imaginary mode at its own wavevectors.", "The remaining notes are on the crystal's structure and ground state.", "At its size, the gap in r²SCAN is typically 20 to 40% too narrow, by our tests, and can be under half the real one."]}, "run_times": {"this_property": ["Drawing of randomly displaced supercells: 2 s on 4 vCPUs (AMD EPYC).", "r²SCAN single point, 52 runs: from 8 s (69 atoms, 2 k-points) to 84 s (115 atoms, 2×2×2 k-mesh) on 16 vCPUs (AMD EPYC), summing to 21 min.", "r²SCAN DFPT permittivity and Born charges with their ground state (23 atoms, 32 k-points, 108-point k-mesh for the density and further k-points of its own for the field's response): 1.8 min on 16 vCPUs (AMD EPYC).", "phono3py and FourPhonon, phonon Boltzmann transport with three-phonon scattering and randomly sampled four-phonon processes, after a fit of force constants to given forces (23 atoms, 343 three-phonon q-points): 2.0 min on 16 vCPUs (AMD EPYC).", "Together these used 6.7 vCPU-hours."]}}